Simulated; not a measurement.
{"formula": "Ba2CaTeO6", "space_group": "Fm-3m", "property": "spin–orbit splittings at the band edges", "method": {"name": "r²SCAN with spin–orbit coupling", "program": "dft", "known_error": "In our tests on 11 semiconductors with no atom heavier than tellurium, r²SCAN's split-off energies were typically 5% under the measured ones (in Carrier and Wei, arXiv:cond-mat/0403409), while its gaps are usually too narrow, and its spin splittings have had only one test against measurement (Sakano et al., arXiv:1205.3005)."}, "notes": ["The bands, and so the gap, were made self-consistent with spin–orbit coupling, with no atom moved.", "The crystal has an inversion, which with time reversal keeps every level twofold, so no band's spins are split.", "The remaining notes are on the crystal's structure and ground state.", "The gap in r²SCAN is typically 20 to 30% too narrow, by our tests."], "values": {"r²SCAN_gap_without_the_coupling_eV": 4.17, "r²SCAN_gap_with_the_coupling_eV": 4.18, "valence_top_at": "Γ", "conduction_bottom_at": "Γ", "valence_spin_splitting_meV": 0, "valence_spin_splitting_coefficient_α_eV_Å": 0, "conduction_spin_splitting_meV": 0, "conduction_spin_splitting_coefficient_α_eV_Å": 0}, "structure": {"cell": {"a": 8.41}, "sites": [["Ba", "8c", 0.25, 0.25, 0.25], ["Ca", "4a", 0, 0, 0], ["Te", "4b", 0.5, 0.5, 0.5], ["O", "24e", 0.2705, 0, 0]], "relaxed_in": "r²SCAN", "starting_structure": "a calculated one from the Open Quantum Materials Database"}, "ground_state": {"method": "r²SCAN", "program": "dft", "energy_above_hull_meV_per_atom": 0, "magnetic_order": "none"}, "notes_on_the_results": {"notes": ["Without the coupling, the valence edge at Γ has three levels within 1.0 meV. With it, the second pair of levels there lies under 1 meV lower than the first, and the third 18 meV lower. The closest fit to one threefold level has a split-off energy of 18 meV. That doesn't count as a value, since unrelated levels can fit so small an energy by chance.", "Without the coupling, the conduction edge isn't a threefold level that lies clear of the other bands, so it gets no split-off energy.", "The remaining notes are on the crystal's structure and ground state.", "The crystal's relaxation began in space group C2/m with 10 atoms in the primitive cell, and ended within 0.03 Å of the higher symmetry of space group Fm-3m."]}, "run_times": {"this_property": ["r²SCAN+SOC single point with band energies (10 atoms, 4×4×4 k-mesh, with a search for the band edges over many further k-points): 10 s on 16 vCPUs (AMD EPYC)."]}}